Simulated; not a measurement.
{"formula": "MgHfIr2", "space_group": "Fm-3m", "property": "orbital make-up of the electronic states", "method": {"name": "r²SCAN, with Löwdin's projections of the states", "program": "our DFT code", "known_error": "In our tests on 61 crystals, our DFT code and VASP agreed within 0.05 eV on a centre and 1 point on a share nine times in ten, but another choice of orbitals often changes a share by 10 to 60% of itself, and typically moves a centre by 0.1 eV, or by 0.3 for an early metal's d and 0.7 for a metal's p."}, "notes": ["Our DFT code projects the states on free atoms' orbitals, made orthogonal by Löwdin's method, and our own script averages over energy, so counts and shares are approximate.", "A shell's centre is the mean energy of the middle 80% of its filled states, over all its element's atoms, and its marks are the means around their 10% and 90% points. Its count includes its share of the bonds, so a formally empty shell has one too.", "Energies are from the Fermi level, and states are counted down to −12 eV, or −17 for Hf 5d. A shell may have gaps between its marks, so its centre is a mean and needn't be a level. Weight in a distant band can pull a mark far out, and the centre too.", "Densities of states are of both spins, and are converged to about 5%, except beside narrow peaks and in dips. Those at the Fermi level are averaged over about 0.1 eV, so beside a steep edge they take in its tail.", "The rest of the states lies in shells that aren't named, such as most elements' outer s, or in no orbital, as between the atoms. Most metals' empty p shells aren't projected on, so their neighbours' counts and shares take in part of that weight.", "These states are calculated without spin–orbit coupling, which would split Hf 5d and Ir 5d."], "values": {"filled_shells": {"Hf 5d": {"electrons_per_atom": 3.1, "centre_eV": -3.57, "lower_mark_eV": -5.6, "upper_mark_eV": -1.1}, "Ir 5d": {"electrons_per_atom": 8.2, "centre_eV": -3.26, "lower_mark_eV": -5.0, "upper_mark_eV": -1.8}}, "states_at_the_fermi_level_per_eV_per_atom": 0.052, "mean_states_per_eV_per_atom_in_ranges_from_the_fermi_level": {"−1.5 to 0 eV": 0.33, "−0.3 to 0 eV": 0.057, "0 to 0.3 eV": 0.079, "0 to 1.5 eV": 0.46}, "shares_at_the_fermi_level_percent": {"Ir 5d": 48, "Hf 5d": 17, "the rest": 35}, "states_at_the_fermi_level_per_eV_per_atom_of_its_element": {"Hf 5d": 0.035, "Ir 5d": 0.049}}, "structure": {"cell": {"a": 6.347}, "sites": [["Mg", "4a", 0, 0, 0], ["Hf", "4b", 0.5, 0.5, 0.5], ["Ir", "8c", 0.25, 0.25, 0.25]], "relaxed_in": "r²SCAN", "starting_structure": "a calculated one from the Materials Project"}, "ground_state": {"method": "r²SCAN", "program": "our DFT code", "energy_above_hull_meV_per_atom": 0, "magnetic_order": "none"}, "notes_on_the_results": {"notes": ["Within 1.5 eV of the Fermi level the density of states, per eV and atom and averaged over about 0.1 eV, is highest (0.79) at +0.55 eV. Within 1.5 eV of the Fermi level it is lowest (0.036) at −0.05 eV."]}, "run_times": {"this_property": ["Our DFT code, r²SCAN single point with density of states (4 atoms, 10×10×10 k-mesh, 18×18×18 k-mesh for the density of states): 15 s on 4 vCPUs (AMD EPYC)."]}}